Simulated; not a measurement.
{"formula": "ZnTa2O6", "space_group": "Pbcn", "property": "point defect", "of": {"defect": "Cl on O's site", "site": ["O", "8d", 0.2187, 0.4646, 0.5719]}, "method": {"name": "r²SCAN supercell at one k-point, searched from several starting structures in PBEsol, relaxed in VASP, given its energies by single points in our DFT code, corrected for its size, and set against HSE06's band edges", "program": "VASP 6.6.1 for the supercells' structures, with our DFT code for their energies, our DFT code for the band edges and the permittivity, and pydefect 0.10.1 for the correction", "known_error": "Twenty donors' levels were 0.15 eV from measured ones on average, but the seven deeper than 0.1 eV were 0.4 off and the worst 1.4; formation energies were 0.5 eV off for Schottky and Frenkel pairs, nearly all in halides, and a like calculation of neutral oxygen vacancies was 0.8 eV off. All those tests but the oxygen vacancies' had VASP's energies for the supercells, and not our DFT code's. The cells weren't relaxed again in our DFT code, which would usually change the energies only slightly."}, "notes": ["Charges from +1 to −1 were calculated, in a supercell of 144 atoms whose images lie 10.1 Å apart. There, at one mean-value k-point, away from Γ, VASP relaxed twelve defect structures with PBEsol, and then, with r²SCAN, the best at each charge that the defect held. A relaxation stops, often at its first step in the second functional, once it is predicted to gain under 4 meV more in the first or 8 meV in the second, and that gain is counted. One that runs out of steps may have up to 50 meV left. The size correction (after Kumagai and Oba) uses a static permittivity of 27 to 52 by axis. Of three sites it is on the one that is lowest at a charge of +1, by 0.12 and 0.34 eV in PBEsol. Its other charges were started only there, and on another site its levels may differ.", "Only the nearest neighbours are listed, so longer bonds may be left out. In such a compound of Ta, HSE06's gap may be too wide as well as too narrow, and the levels' depths err with it. The edges' error also passes into the formation energies of charged states, and of those with a shallow or localised carrier.", "The remaining notes are on the crystal's structure and ground state.", "In a wide-gap oxide of Ti, V, Nb, Ta, Mo or W, the gap in r²SCAN is typically 0 to 15% below the measured edge of absorption, by our tests."], "caution": "Some of these results are doubtful; see the notes after them.", "values": {"host_band_gap_eV": 4.65, "stable_charges": [1, 0], "further_charges_may_be_stable": true, "transition_levels": [{"charges": "+1/0", "above_valence_band_eV": null, "below_conduction_band_eV": null}], "formation_energy_with_fermi_level_at_valence_band_top_eV": {"+1": -1.82, "0": null}, "formation_energy_with_fermi_level_in_mid_gap_eV": 0.5, "growth_for_these_energies": {"favours_the_defect": "most", "chemical_potentials_from_elements_at_0_K_eV": {"Cl": -2.07, "O": -3.51}, "in_equilibrium_with": ["elemental Zn", "solid Ta₂O₅ (structure by analogy)", "solid ZnCl₂ from the Materials Project"]}, "unpaired_electrons": {"+1": 0, "0": 1}}, "structure": {"cell": {"a": 4.707, "b": 17.119, "c": 5.059}, "sites": [["Zn", "4c", 0, 0.1022, 0.25], ["Ta", "4c", 0, 0.444, 0.25], ["Ta", "4c", 0, 0.7802, 0.25], ["O", "8d", 0.2187, 0.4646, 0.5719], ["O", "8d", 0.2299, 0.1286, 0.5987], ["O", "8d", 0.239, 0.2106, 0.0738]], "relaxed_in": "r²SCAN", "starting_structure": "a measured one from the Crystallography Open Database"}, "ground_state": {"method": "r²SCAN", "program": "our DFT code", "energy_above_hull_meV_per_atom": 0, "magnetic_order": "none"}, "notes_on_the_results": {"notes": ["Aligned by the mean electrostatic potential, HSE06's valence-band top lies 0.80 eV below r²SCAN's, and its conduction-band bottom 0.35 eV above r²SCAN's, whose gap is 3.50 eV with the supercell's settings. These values leave out spin–orbit coupling, which narrows the ground state's gap by 0.09 eV. Unless it is said below, a deep level stays put while those edges move, so its depth changes by that edge's shift.", "The formation energies and levels are from single points in our DFT code with r²SCAN, at the same k-point, on the structures that VASP relaxed: the perfect cell's and the defect's at a charge of +1, and also as the trapped electron distorts it. The elements' energies are our DFT code's too, as the chemical potentials are. The structures, the spins, the orbitals that decide which states count and the relaxation that follows a capture are VASP's. So are r²SCAN's own gap and band edges above.", "It isn't known whether the defect can turn negative.", "At a charge of +1, it has 1 Zn at 2.23 Å and 2 Ta at 2.44 to 2.51 Å, where O had 2 Ta at 1.96 to 2.08 Å and 1 Zn at 1.97 Å, and lies 0.4 Å off the site. At a charge of 0 the defect has the localised electron. 25% of its orbital is on one Ta, with 50% in all on four more Ta, up to 4.7 Å away. The first Ta's 6 bonds to O, of 1.91 to 2.09 Å, lengthen by between 0.00 and 0.03 Å.", "The following capture's numbers are only for information, and aren't settled, since the energy of one of its two charges isn't. At a charge of 0 the defect can capture a hole from the valence-band top, which frees 4.36 eV. The atoms then move, by 1.7 amu^½ Å in mass-weighted distance, and give 0.54 eV to phonons, so the emission peaks at 3.82 eV. Of that relaxation, 0.22 eV is the correction for the cell's size, mostly for the ions' polarisation beyond it. The motion and its forces are only those within the cell. By the forces that set off that motion, the phonons' mean energy is 82 meV, and so the Huang–Rhys factor is 6.6. That makes the band 0.50 eV wide at half its height in the cold, and 0.52 eV at 300 K. The two states' parabolas cross 6.7 eV up, which is the classical barrier to capture without light. Any error in HSE06's gap passes into these energies.", "At a charge of −1 the extra electrons spread widely from each of the search's usual starting structures that settled in PBEsol, whose conduction band lies too low. A DX centre isn't ruled out.", "At a charge of 0 the electron is loosely trapped. In our tests such ones came out up to 1.1 eV deeper than in HSE06, so that charge's energy and levels aren't settled.", "These numbers aren't settled, and are only for information. With the Fermi level at the valence-band top, the formation energy came out at 2.54 eV at a charge of 0. A localised carrier's energy is from an orbital of the distorted cell without it, and moves with its band edge from r²SCAN to HSE06. Counted from the valence-band top, the runs put the level (+1/0) at 4.37 eV.", "Cl₂ and O₂ are taken as no richer than at 1000 K and 1 bar, and all else is at 0 K. With the Fermi level less than 1.82 eV above the valence-band top its energy is below zero, so it would form until it had pushed the Fermi level back."]}, "run_times": {"this_property": ["Our DFT code, r²SCAN single point, 4 runs: from 17 s (36 atoms, 24 k-points) to 5.0 min (144 atoms, 1 k-point, charged cell) on 4 vCPUs, summing to 11 min.", "Our DFT code, HSE06 single point with band energies (36 atoms, 18 k-points, bands at 5 k-points): 3.6 min on 16 vCPUs (AMD EPYC).", "Our DFT code, r²SCAN single point with band energies (36 atoms, 50 k-points, bands at 4 k-points): 11 s on 16 vCPUs (AMD EPYC).", "Our DFT code, r²SCAN single point with band energies (36 atoms, 50 k-points, bands at 14 k-points): 35 s on 4 vCPUs (Intel Xeon).", "Our DFT code, r²SCAN DFPT Γ-point phonons, permittivity and Born charges with their ground state (36 atoms, 24 k-points, further k-points of its own for the field's response): 2.3 min on 16 vCPUs (AMD EPYC).", "pydefect, finite-size charge corrections, 16 runs: 3 to 8 s each on 4 vCPUs, summing to 60 s.", "Its runs, timed or not, include those on the perfect crystal, and any on an element, but not those behind its hull of competing phases."]}}